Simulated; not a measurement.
{"formula": "YAcGeO5", "space_group": "C2/c", "property": "band gap", "method": {"name": "HSE06, without phonons or spin–orbit coupling, but for the values that name the coupling", "program": "dft", "known_error": "In our tests on crystals other than halides to which it gave 4 to 6 eV, HSE06 missed 14 measured band gaps by 0.4 eV on average, nearly always too narrow, and 28 edges of absorption by as much, either way."}, "notes": ["The change that spin–orbit coupling makes to the gap is from HSE06 made self-consistent with it.", "Coordinates of k are in the reciprocal axes of the conventional cell."], "structure": {"cell": {"a": 7.076, "b": 9.787, "c": 7.548, "beta": 110.38}, "sites": [["Y", "4a", 0, 0, 0], ["Ac", "4e", 0, 0.3346, 0.25], ["Ge", "4e", 0, 0.6797, 0.25], ["O", "4e", 0, 0.0993, 0.25], ["O", "8f", 0.1146, 0.2145, 0.6266], ["O", "8f", 0.1644, 0.4304, 0.9209]], "relaxed_in": "r²SCAN", "starting_structure": "a calculated one from the Alexandria database"}, "values": {"band_gap_eV": 4.97, "gap_type": "indirect, but nearly direct", "valence_top_at": "zone-boundary point k = (0, 1, 0)", "conduction_bottom_at": "Γ", "least_direct_gap_eV": 4.99, "least_direct_gap_at": "Γ", "band_gap_with_spin_orbit_eV": 4.96, "gap_type_with_spin_orbit": "direct, or nearly so", "least_direct_gap_with_spin_orbit_eV": 4.96}, "ground_state": {"method": "r²SCAN", "program": "dft", "energy_above_hull_meV_per_atom": 39, "band_gap_eV": 3.94, "band_gap_with_spin_orbit_eV": 3.93, "magnetic_order": "none"}, "run_times": {"this_property": ["HSE06 single point with band energies, 2 runs (16 atoms): 23 s (18 k-points, bands at 1 k-point) and 73 s (3×3×3 k-mesh, bands at 5 k-points) on 16 vCPUs (Intel Xeon).", "HSE06+SOC single point with band energies (16 atoms, 18 k-points, bands at 1 k-point): 6.9 min on 32 vCPUs (Intel Xeon).", "Together these used 4.1 vCPU-hours."]}}